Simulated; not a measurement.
{"formula": "Ba2CrHO3", "space_group": "Immm", "property": "relaxed structure and formation energy", "method": {"name": "r²SCAN", "program": "dft", "known_error": "On oxides and halides in our tests, it missed measured formation enthalpies by 0.07 eV per atom and volumes by 1% on average. Its competing phases and elements may have used any of our builds. Put on one zero, their energies agreed within 0.13 meV per atom in nine of ten, but about one magnetic run in fifty ended in another state."}, "notes": ["A learned potential took the relaxation's first steps, and DFT finished it. No distortion of lower symmetry was looked for, except any that an order of spins or orbitals brings, so the crystal may be unstable against one.", "The hull is built from a list of measured and predicted phases of these elements, in the same method. Most of those were relaxed by a learned potential and then loosely by DFT, which in a few left the potential's cell as it was.", "In our tests the cohesive energies of 22 transition metals missed by 0.4 eV per atom on average, and a compound carries its elements' errors in proportion.", "A label such as O1 counts that element's sites, in the structure's order.", "The formation energy is relative to bcc Ba, antiferromagnetic bcc Cr, O₂ molecules and H₂ molecules.", "Our list of phases has no other structure of this formula, so none was compared.", "Its gap is called direct or indirect in the zone of the magnetic cell, which is twice as large as the crystal's primitive cell and folds its bands.", "r²SCAN can choose the wrong magnetic order, or give one to a crystal that really has none."], "caution": "Some of these results are doubtful; see the notes after them.", "structure": {"cell": {"a": 3.801, "b": 4.02, "c": 13.452}, "sites": [["Ba", "4i", 0, 0, 0.3531], ["Cr", "2a", 0, 0, 0], ["O", "2d", 0.5, 0, 0.5], ["O", "4i", 0, 0, 0.1483], ["H", "2b", 0, 0.5, 0.5]], "relaxed_in": "r²SCAN", "before_relaxation": {"source": "a calculated one from the Alexandria database", "space_group": "Immm", "cell": {"a": 3.865, "b": 4.107, "c": 13.579}, "sites": [["Ba", "4i", 0, 0, 0.3531], ["Cr", "2a", 0, 0, 0], ["O", "2d", 0.5, 0, 0.5], ["O", "4i", 0, 0, 0.1498], ["H", "2b", 0, 0.5, 0.5]]}}, "values": {"formation_energy_eV_per_atom": -2.291, "energy_above_hull_meV_per_atom": 3, "cohesive_energy_eV_per_atom": 4.92, "band_gap_eV": 0.77, "gap_is_direct": false, "least_direct_gap_eV": 0.83, "density_g_per_cm3": 6.07, "volume_Å3_per_atom": 14.68, "magnetic_order": "antiferromagnetic", "kind_of_order_is_decided_in_this_method": true, "net_moment_μB_per_formula_unit": 0.0, "dimensions_of_bonding": 3, "is_polar": false, "nearest_neighbours_Å": {"Cr–H": 1.9, "Cr–O": 1.99, "Ba–O": 2.74}, "neighbours": {"Ba": "7 O (2 at 2.74, 1 at 2.76 and 4 at 2.77 Å) and 2 H at 2.82 Å", "Cr": "2 H at 1.90 Å and 4 O (2 at 1.99 and 2 at 2.01 Å) [CrH₂O₄ octahedron]", "O1": "2 Cr at 2.01 Å (180° apart) and 4 Ba at 2.74 Å", "O2": "1 Cr at 1.99 Å and 5 Ba (1 at 2.76 and 4 at 2.77 Å)", "H": "2 Cr at 1.90 Å (180° apart) and 4 Ba at 2.82 Å"}, "shortest_distances_of_other_pairs_Å": {"Ba–Cr": 3.4, "Ba–Ba": 3.8, "Cr–Cr": 3.8}, "lowest_mixture_of_other_formulas": [{"formula": "BaCrHO2", "space_group": "Ama2", "share_of_atoms": 0.714, "formation_energy_eV_per_atom": -2.108, "structure_is_from": "our own calculations"}, {"formula": "BaO", "space_group": "Fm-3m", "share_of_atoms": 0.286, "formation_energy_eV_per_atom": -2.759, "structure_is_from": "the Materials Project"}], "energy_above_that_mixture_meV_per_atom": 3}, "notes_on_the_results": {"notes": ["Through its 7 O and 2 H, Ba shares faces with 5 Ba and 4 Cr, edges with 4 Ba, and corners with 8 Ba and 1 Cr. Through its 4 O and 2 H, Cr shares faces with 8 Ba, and corners with 2 Ba and 4 Cr (Cr–H/O–Cr 180°).", "The relaxed crystal is itself among the listed phases, one built by analogy with a form of Ba₂VO₃H.", "Without a U, the gap in r²SCAN of a compound with moments on an open d shell can be several times too narrow."]}, "run_times": {"relaxation_and_ground_state": ["The learned potential PET-OMat, first guess at the structure, which DFT may not use (7 atoms): 8 s on 4 vCPUs (AMD EPYC).", "r²SCAN single point, 5 runs (7 atoms): from 6 s (400 k-points, light settings) to 24 s (480 k-points, spin-polarised, light settings) on 4 vCPUs, summing to 78 s.", "r²SCAN single point, 6 runs (spin-polarised): from 6 s (14 atoms, 200 k-points, light settings) to 17 s (14 atoms, 240 k-points, light settings) on 16 vCPUs, summing to 70 s.", "r²SCAN relaxation, 3 runs (spin-polarised): from 11 s (14 atoms, 108 k-points, 4 steps) to 17 s (7 atoms, 972 k-points, 4 steps) on 16 vCPUs (Intel Xeon), summing to 40 s.", "r²SCAN single point with band energies, 2 runs (14 atoms, 200 k-points, spin-polarised): 17 s (bands at 15 k-points) and 33 s (bands at 189 k-points) on 16 vCPUs (Intel Xeon).", "Together these used 48 vCPU-minutes."]}}